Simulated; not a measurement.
{"formula": "EuPt4In", "space_group": "F-43m", "property": "surface energy and work function", "of": {"face": "(1 1 1)", "terminations": ["half a plane of In, with Pt at 0.54 Å beneath it as cut", "half a plane of In, with 3 Pt at 1.65 Å beneath it as cut"]}, "method": {"name": "r²SCAN on a slab", "program": "dft", "known_error": "In our r²SCAN tests on four faces of Fe and Ni, work functions were 0.25 to 1.0 eV too low, and Fe's mean surface energy matched measurement; other magnets' are untested."}, "notes": ["The slab was started in the crystal's magnetic order, and no other was tried at the face.", "The surface stress is rough: in our test on one face of a metal, it went from 0.8 to 1.9 N/m with the mesh and the thickness.", "The moments are sizes, for each element's outermost atoms, however deep those lie. Each is within a sphere whose radius is about 0.4 of its atom's shortest bond, so a change in that bond at the face changes the value by that alone.", "The cut leaves half of one plane on each side, and a face that ends in a whole plane can have very different values.", "The cut breaks 23.7 Pt–In (3.17 Å), 11.9 Eu–Pt (3.17 Å), 11.9 Pt–Pt (2.69 Å) and 7.9 Eu–In (3.31 Å) bonds per nm², for the two new faces together.", "The slab's two sides differ, so its energy and stress are their means, and any pair of numbers is in the order of the terminations.", "The slab is bare and stoichiometric. A learned potential (PET-OMat) chose its cut and starting positions, from which r²SCAN relaxed it, with its middle held. A reconstruction may have been missed, and no other thickness was tried.", "The values leave out spin–orbit coupling.", "The remaining notes are on the crystal's structure and ground state.", "r²SCAN puts Eu's filled 4f levels too high, which narrows the gap of a compound of divalent Eu or closes it, and its volume can be 5% too small. It also binds trivalent Eu too weakly, by about 0.6 eV for each Eu atom beyond its usual error, in our test against measurement.", "r²SCAN can choose the wrong magnetic order in a metal."], "caution": "The crystal's structure or ground state is in some doubt; see the notes after the results.", "values": {"mean_surface_energy_J_per_m2": 1.37, "work_function_eV": [3.89, 4.67], "mean_tensile_surface_stress_averaged_over_directions_N_per_m": 1.4, "outer_atoms_move_out_from_slab_middle_A": [{"In": -0.2}, {"In": -0.27}], "moment_within_spheres_of_topmost_atoms_μB": [{"Eu": 6.72}, {"Eu": 6.62}], "their_moment_within_spheres_in_the_crystal_μB": [{"Eu": 6.67}, {"Eu": 6.67}]}, "structure": {"cell": {"a": 7.64}, "sites": [["Eu", "4a", 0, 0, 0], ["Pt", "16e", 0.6244, 0.6244, 0.6244], ["In", "4c", 0.25, 0.25, 0.25]], "relaxed_in": "r²SCAN", "starting_structure": "a calculated one from the Materials Project", "slab": {"atoms": 36, "thickness_A": 13.2, "surface_cell": {"a": 5.4, "b": 9.36, "gamma": 90.0}}}, "ground_state": {"method": "r²SCAN", "program": "dft", "energy_above_hull_meV_per_atom": 13, "magnetic_order": "ferromagnetic"}, "notes_on_the_results": {"notes": ["Another cut of this face gives 1.36 J/m², as the mean of its two sides.", "The remaining notes are on the crystal's structure and ground state.", "Spin–orbit coupling takes the ground state's density of states at the Fermi level from 0.58 to 0.85 per eV per atom. So large a change may come from a sharp peak, and is then unreliable."]}, "run_times": {"this_property": ["The learned potential PET-OMat, first guess at the structure, which DFT may not use (6 atoms): 7 s on 4 vCPUs (AMD EPYC).", "The learned potential PET-OMat, screening and relaxations of candidate slabs, 3 runs (at most 96 atoms): from 45 s (1 face) to 2.2 min (7 faces) on 16 vCPUs (AMD EPYC), summing to 3.8 min.", "r²SCAN relaxation in a fixed cell, 7 runs (spin-polarised, cell with vacuum): from 40 s (18 atoms, 49 k-points, 4 steps) to 3.4 min (36 atoms, 25 k-points, 6 steps) on 16 vCPUs (Intel Xeon), summing to 16 min.", "r²SCAN single point, 9 runs (spin-polarised): from 50 s (18 atoms, 100 k-points, cell with vacuum) to 6.0 min (12 atoms, 900 k-points) on 16 vCPUs (Intel Xeon), summing to 30 min.", "r²SCAN single point, 3 runs (6 atoms, spin-polarised): from 2.3 min (1,500 k-points) to 3.1 min (1,920 k-points) on 4 vCPUs (Intel Xeon), summing to 7.9 min.", "Together these used 14 vCPU-hours.", "These runs were for 7 cuts of its faces together."]}}